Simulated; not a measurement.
{"formula": "K4GeO3(NH2)2", "space_group": "P2_1/c", "property": "spin–orbit splittings at the band edges", "method": {"name": "r²SCAN with spin–orbit coupling", "program": "dft", "known_error": "In our tests on 11 semiconductors with no atom heavier than tellurium, r²SCAN's split-off energies were typically 5% under the measured ones (in Carrier and Wei, arXiv:cond-mat/0403409), while its gaps are usually too narrow, and its spin splittings have had only one test against measurement (Sakano et al., arXiv:1205.3005)."}, "notes": ["The bands, and so the gap, were made self-consistent with spin–orbit coupling, with no atom moved.", "The crystal has an inversion, which with time reversal keeps every level twofold, so no band's spins are split.", "Coordinates of k are in the reciprocal axes of the conventional cell.", "The remaining notes are on the crystal's structure and ground state.", "The gap in r²SCAN is typically 20 to 30% too narrow, by our tests."], "values": {"r²SCAN_gap_without_the_coupling_eV": 3.15, "r²SCAN_gap_with_the_coupling_eV": 3.15, "valence_top_at": "near k = (0.5, 0.42, 0)", "conduction_bottom_at": "Γ", "valence_spin_splitting_meV": 0, "valence_spin_splitting_coefficient_α_eV_Å": 0, "conduction_spin_splitting_meV": 0, "conduction_spin_splitting_coefficient_α_eV_Å": 0}, "structure": {"cell": {"a": 10.868, "b": 6.426, "c": 12.182, "beta": 105.73}, "sites": [["K", "4e", 0.0136, 0.1211, 0.3527], ["K", "4e", 0.1353, 0.1053, 0.1134], ["K", "4e", 0.3031, 0.6154, 0.1753], ["K", "4e", 0.352, 0.1858, 0.3995], ["Ge", "4e", 0.1981, 0.6936, 0.3999], ["O", "4e", 0.1072, 0.7334, 0.9925], ["O", "4e", 0.1565, 0.0516, 0.838], ["O", "4e", 0.1977, 0.6196, 0.7955], ["N", "4e", 0.3726, 0.6888, 0.492], ["N", "4e", 0.3991, 0.2261, 0.1644], ["H", "4e", 0.388, 0.554, 0.5389], ["H", "4e", 0.435, 0.0831, 0.1937], ["H", "4e", 0.4309, 0.678, 0.4391], ["H", "4e", 0.4807, 0.1879, 0.6736]], "relaxed_in": "r²SCAN", "starting_structure": "a calculated one from the Materials Project"}, "ground_state": {"method": "r²SCAN", "program": "dft", "energy_above_hull_meV_per_atom": 1, "magnetic_order": "none"}, "notes_on_the_results": {"notes": ["Without the coupling, neither edge is a threefold level that lies clear of the other bands, so no split-off energy is given."]}, "run_times": {"this_property": ["r²SCAN+SOC single point with band energies (56 atoms, 12 k-points, with a search for the band edges over many further k-points): 46 s on 16 vCPUs (AMD EPYC)."]}}